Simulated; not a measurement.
{"formula": "Ca2Au3Al", "space_group": "Fmmm", "property": "relaxed structure and formation energy", "method": {"name": "r²SCAN", "program": "our DFT code", "known_error": "On alloys and other crystals with few anions or none in our tests, it missed measured formation enthalpies by 0.05 eV per atom and volumes by 1.5% on average. Its competing phases and elements may have used any of our builds. Put on one zero, their energies agreed within 0.13 meV per atom in nine of ten, but about one magnetic run in fifty ended in another state."}, "notes": ["A learned potential took the relaxation's first steps, and DFT finished it. No distortion of lower symmetry was looked for, except any that an order of spins or orbitals brings, so the crystal may be unstable against one.", "The values with spin–orbit coupling rest on a further run, with no atom moved. All the others leave it out. In our tests on six compounds, our DFT code and VASP differed by 0.01 eV per atom on average in the coupling's effect on the formation energy.", "The hull is built from a list of measured and predicted phases of these elements, in the same method. Most of those were relaxed by a learned potential and then loosely by DFT, which in a few left the potential's cell as it was.", "In our tests the cohesive energies of 22 transition metals missed by 0.4 eV per atom on average, and a compound carries its elements' errors in proportion.", "The states at the Fermi level are averaged over about 0.1 eV.", "A label such as Ca1 counts that element's sites, in the structure's order.", "The formation energy is relative to fcc Ca, fcc Au and fcc Al."], "structure": {"cell": {"a": 7.328, "b": 9.242, "c": 15.832}, "sites": [["Ca", "8f", 0.25, 0.25, 0.25], ["Ca", "8g", 0.2406, 0, 0], ["Au", "8i", 0, 0, 0.1741], ["Au", "16m", 0, 0.2346, 0.412], ["Al", "8i", 0, 0, 0.3328]], "relaxed_in": "r²SCAN", "before_relaxation": {"source": "a calculated one from the Alexandria database", "space_group": "Fmmm", "cell": {"a": 7.402, "b": 9.318, "c": 15.942}, "sites": [["Ca", "8f", 0.25, 0.25, 0.25], ["Ca", "8g", 0.2412, 0, 0], ["Au", "8i", 0, 0, 0.1741], ["Au", "16m", 0, 0.2343, 0.4117], ["Al", "8i", 0, 0, 0.3328]]}}, "values": {"formation_energy_eV_per_atom": -0.721, "energy_above_hull_meV_per_atom": 60, "cohesive_energy_eV_per_atom": 3.73, "band_gap_eV": 0.0, "states_at_fermi_level_per_eV_per_atom": 0.54, "unenhanced_sommerfeld_coefficient_mJ_per_K2_per_mol_of_atoms": 1.28, "density_g_per_cm3": 8.65, "volume_Å3_per_atom": 22.34, "magnetic_order": "none", "formation_energy_with_spin_orbit_eV_per_atom": -0.735, "band_gap_with_spin_orbit_eV": 0.0, "states_at_fermi_level_with_spin_orbit_per_eV_per_atom": 0.55, "dimensions_of_bonding": 3, "is_polar": false, "nearest_neighbours_Å": {"Au–Al": 2.5, "Ca–Au": 3.16}, "neighbours": {"Ca1": "8 Au (4 at 3.16 and 4 at 3.18 Å), 4 Al at 3.23 Å and 2 Ca at 3.66 Å", "Ca2": "10 Au (4 at 3.20, 2 at 3.27 and 4 at 3.33 Å), 2 Al at 3.26 Å and 2 Ca at 3.53 and 3.80 Å", "Au1": "1 Al at 2.51 Å, 2 Au at 2.81 Å and 6 Ca (4 at 3.18 and 2 at 3.27 Å)", "Au2": "1 Al at 2.50 Å, 2 Au at 2.79 and 2.81 Å and 6 Ca (2 at 3.16, 2 at 3.20 and 2 at 3.33 Å)", "Al": "3 Au (2 at 2.50 and 1 at 2.51 Å) and 6 Ca (4 at 3.23 and 2 at 3.26 Å)"}, "lowest_mixture_of_other_formulas": [{"formula": "CaAu2Al", "space_group": "Pnma", "share_of_atoms": 0.667, "formation_energy_eV_per_atom": -0.745, "structure_is_from": "our own calculations"}, {"formula": "CaAu", "space_group": "P2_1/m", "share_of_atoms": 0.333, "formation_energy_eV_per_atom": -0.853, "structure_is_by_analogy": true}], "energy_above_that_mixture_meV_per_atom": 60}, "notes_on_the_results": {"notes": ["Another structure of this formula, one built by analogy with a form of Sm₂Ag₃Al, in space group Cm, lies 42 meV per atom below the crystal. That structure has a formation energy of −0.763 eV per atom and 21.9 Å³ per atom, and is listed with 6 atoms in its primitive cell. On its own mesh of k-points, that structure's gap is zero in r²SCAN.", "No lower state came from starting with parallel spins."]}, "run_times": {"relaxation_and_ground_state": ["The learned potential PET-MAD, first guess at the structure, which DFT may not use (12 atoms): 13 s on 4 vCPUs (Intel Xeon).", "Our DFT code, r²SCAN single point, 5 runs (12 atoms): from 23 s (36 k-points, spin-polarised) to 50 s (128 k-points, spin-polarised, light settings) on 4 vCPUs (Intel Xeon), summing to 3.0 min.", "Our DFT code, r²SCAN relaxation, 2 runs (12 atoms): 9 s (320 k-points, 4 steps) and 13 s (189 k-points, 5 steps) on 16 vCPUs.", "Our DFT code, r²SCAN single point with band energies (12 atoms, 189 k-points, bands at 160 k-points): 25 s on 16 vCPUs (Intel Xeon).", "Our DFT code, r²SCAN single point with density of states (12 atoms, 75 k-points, 600-point k-mesh for the density of states): 15 s on 16 vCPUs (Intel Xeon).", "Our DFT code, r²SCAN+SOC single point with density of states (12 atoms, 75 k-points, 600-point k-mesh for the density of states): 59 s on 16 vCPUs (Intel Xeon).", "Together these used 45 vCPU-minutes."]}}